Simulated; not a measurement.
{"formula": "Sr3Th2NpN6", "space_group": "C2/m", "property": "magnetic ordering temperature, exchange couplings and magnons", "method": {"name": "r²SCAN fit to collinear orders' energies, with a classical Monte Carlo", "program": "The DFT code and UppASD 6.0.2", "known_error": "Our tests had too few crystals with such spins to give its error."}, "notes": ["These values belong to the calculated collinear order, which may well not be the real one, and another order would have others.", "The couplings are from the energies of collinear orders, with the relaxed crystal held. 10 runs were made, in cells of up to 24 atoms. The k-meshes have 48 to 50 points.", "The Curie–Weiss temperature is much rougher than an ordering temperature, and can have the wrong sign where couplings compete.", "With the same couplings, quantum spins S would have mean-field and Curie–Weiss temperatures (S + 1)/S times as large as these classical ones.", "The remaining notes are on the crystal's structure and ground state.", "A partly filled 5f shell has several states in r²SCAN, and a calculation can end in one that is up to 0.1 eV per atom above the lowest, with another gap and another ranking of the magnetic orders.", "The ground state's moments on neptunium are the spins alone, without the orbital moments that spin–orbit coupling brings. The real moments on neptunium, and their order, may be quite different, or they may vanish.", "r²SCAN puts the filled 5f levels of neptunium too high and the empty ones too low, so the real gap may be much wider than r²SCAN's.", "With spin–orbit coupling a gap in r²SCAN is usually too narrow, so it needn't be nearer the real one than the gap without.", "r²SCAN can choose the wrong magnetic order, or give one to a crystal that really has none."], "caution": "Some of these results are doubtful; see the notes after them.", "structure": {"cell": {"a": 6.382, "b": 11.055, "c": 6.413, "beta": 109.35}, "sites": [["Sr", "2a", 0, 0, 0], ["Sr", "4g", 0, 0.3354, 0], ["Th", "4h", 0, 0.1668, 0.5], ["Np", "2d", 0, 0.5, 0.5], ["N", "4i", 0.244, 0, 0.7081], ["N", "8j", 0.2321, 0.3373, 0.7081]], "relaxed_in": "r²SCAN", "starting_structure": "a calculated one from the Alexandria database"}, "values": {"curie_temperature_K": null}, "ground_state": {"method": "r²SCAN", "program": "dft", "energy_above_hull_meV_per_atom": 9, "magnetic_order": "ferromagnetic", "kind_of_order_is_decided_in_this_method": false}, "notes_on_the_results": {"notes": ["Because of the f moments of Np, none of the figures below is given as a value.", "They are fitted to E = −Σ J e·e over pairs of unit vectors, so a positive J favours parallel spins. There are 5 couplings, out to 8.3 Å, which take in those of longer bonds. They have as many terms as there are energies, so nothing tests the fit. The spins are Np 3.0 μB, by the orders' net moments. Spin–orbit coupling is left out, and the functional describes the f moments of Np badly, so what follows may be far from the truth.", "The chief couplings in meV, each with the first atom's number of such neighbours: Np–Np −3.48 (2 at 6.38 Å), +3.44 (4 at 6.38 Å), −3.43 (2 at 6.41 Å), −3.38 (2 at 7.40 Å), +3.49 (4 at 8.26 Å).", "All of one atom's couplings add up to: Np +7.14 meV.", "Cooled in UppASD, the model ends in another collinear order, 6.9 meV per spin below this order. That gain is 65.8% of the cooled state's energy. In that state the Np–Np pairs at 6.38 Å that are parallel in this order have a mean cosine of −0.33, and the Np–Np pairs at 6.41 Å that are parallel in this order have a mean cosine of 0.00.", "In a classical Monte Carlo (UppASD) the cooled state orders at 54 K, against 81 K in mean field. That state isn't the collinear order that was calculated. The Curie–Weiss temperature is +28 K for these classical spins.", "The remaining notes are on the crystal's structure and ground state.", "The magnetic order is undecided, since the lowest states are too close to rank with confidence.", "The gap depends on the order: in r²SCAN and on the same k-points, another state, with opposed spins and no net moment, has a gap that is 0.08 eV wider."]}, "run_times": {"this_property": ["r²SCAN single point, 10 runs (24 atoms, spin-polarised): from 95 s to 8.5 min (both of those: 48 k-points) on 16 vCPUs (Intel Xeon), summing to 40 min.", "UppASD, classical Heisenberg Monte Carlo temperature scan with the model's ground state (1 spin and 7 couplings per cell, supercells of some thousands of spins): 34 s on 16 vCPUs (AMD EPYC).", "Together these used 11 vCPU-hours."]}}